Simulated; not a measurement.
{"formula": "Fe2Rh4ZnGa", "space_group": "P4/mmm", "property": "surface energy and work function", "of": {"face": "(1 0 1)", "terminations": ["half a plane of Rh, with 2 Fe at 0.86 Å beneath it as cut", "half a plane of Rh, with ZnGa at 0.86 Å beneath it as cut"]}, "method": {"name": "r²SCAN on a slab", "program": "dft", "known_error": "In our r²SCAN tests on four faces of Fe and Ni, work functions were 0.25 to 1.0 eV too low, and Fe's mean surface energy matched measurement; other magnets' are untested."}, "notes": ["The slab was started in the crystal's magnetic order, and no other was tried at the face.", "The surface stress is rough: in our test on one face of a metal, it went from 0.8 to 1.9 N/m with the mesh and the thickness.", "The moments are sizes, for each element's outermost atoms, however deep those lie. Each is within a sphere whose radius is about 0.4 of its atom's shortest bond, so a change in that bond at the face changes the value by that alone.", "The cut leaves half of one plane on each side, and a face that ends in a whole plane can have very different values.", "The cut breaks 19.4 Fe–Rh (2.58 to 2.59 Å), 19.4 Rh–Rh (2.99 to 3.00 Å), 13.0 Rh–Zn (2.59 Å), 9.7 Fe–Ga (2.99 Å), 9.7 Fe–Zn (2.99 Å) and 6.5 Rh–Ga (2.58 Å) bonds per nm², for the two new faces together.", "The slab's two sides differ, so its energy and stress are their means, and any pair of numbers is in the order of the terminations.", "The slab is bare and stoichiometric. A learned potential (PET-OMat) chose its cut and starting positions, from which r²SCAN relaxed it, with its middle held. A reconstruction may have been missed, and no other thickness was tried.", "The remaining notes are on the crystal's structure and ground state.", "r²SCAN can give a metal moments that are too large, or that the real one lacks, and can choose the wrong order."], "values": {"mean_surface_energy_J_per_m2": 2.61, "work_function_eV": [4.21, 4.51], "mean_tensile_surface_stress_averaged_over_directions_N_per_m": 2.1, "outer_atoms_move_out_from_slab_middle_A": [{"Rh": -0.17}, {"Rh": -0.24}], "moment_within_spheres_of_topmost_atoms_μB": [{"Rh": 0.84, "Fe": 3.45}, {"Rh": 0.65, "Fe": 3.33}], "their_moment_within_spheres_in_the_crystal_μB": [{"Rh": 0.64, "Fe": 3.42}, {"Rh": 0.64, "Fe": 3.42}]}, "structure": {"cell": {"a": 4.222, "c": 5.973}, "sites": [["Fe", "1a", 0, 0, 0], ["Fe", "1d", 0.5, 0.5, 0.5], ["Rh", "4i", 0, 0.5, 0.2485], ["Zn", "1b", 0, 0, 0.5], ["Ga", "1c", 0.5, 0.5, 0]], "relaxed_in": "r²SCAN", "starting_structure": "a calculated one from the Open Quantum Materials Database", "slab": {"atoms": 24, "thickness_A": 10.3, "surface_cell": {"a": 4.22, "b": 7.32, "gamma": 90.0}}}, "ground_state": {"method": "r²SCAN", "program": "dft", "energy_above_hull_meV_per_atom": 0, "magnetic_order": "ferromagnetic"}, "notes_on_the_results": {"notes": ["Another cut of this face gives 2.6 J/m², as the mean of its two sides.", "Another cut of this face gives 2.57 J/m²."]}, "run_times": {"this_property": ["The learned potential PET-OMat, first guess at the structure, which DFT may not use (8 atoms): 10 s on 4 vCPUs (Intel Xeon).", "The learned potential PET-OMat, screening and relaxations of candidate slabs, 4 runs (at most 96 atoms): from 21 s (1 face) to 2.2 min (13 faces) on 16 vCPUs, summing to 4.0 min.", "r²SCAN relaxation in a fixed cell, 6 runs (spin-polarised, cell with vacuum): from 24 s (16 atoms, 81 k-points, 4 steps) to 2.2 min (24 atoms, 45 k-points, 5 steps) on 16 vCPUs, summing to 7.5 min.", "r²SCAN single point, 11 runs (spin-polarised): from 9 s (8 atoms, 1,859 k-points) to 3.1 min (48 atoms, 56 k-points, cell with vacuum) on 16 vCPUs, summing to 15 min.", "Together these used 7.0 vCPU-hours.", "These runs were for 6 cuts of its faces together."]}}